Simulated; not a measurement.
{"formula": "La3Ir2", "space_group": "P-3m1", "property": "electric field gradients and quadrupole couplings", "method": {"name": "r²SCAN", "program": "dft", "known_error": "These runs use's own PAW data, which differ from the ground state's."}, "notes": ["The gradients are for atoms at rest. Vzz is the tensor's principal value of largest size. A coupling is the size of eQVzz/h, for the isotope's tabulated quadrupole moment Q (Stone, IAEA, INDC(NDS)-0833, 2021). A site's number counts its element's sites in the structure's order.", "Spin–orbit coupling is left out, which can move the gradients at and beside Ir. In our tests it moved some heavy elements' by next to nothing, and Bi's in Bi₂Se₃ by over half."], "caution": "Some of these results are doubtful; see the notes after them.", "values": {"sites": {"La1": {"Vzz_1e21_V_per_m2": 10.1, "asymmetry": 0.0, "isotope": "139La", "quadrupole_coupling_size_MHz": 50.2, "highest_NQR_line_MHz": 10.8}, "La2": {"Vzz_1e21_V_per_m2": -3.13, "asymmetry": 0.0, "isotope": "139La", "quadrupole_coupling_size_MHz": 15.6, "highest_NQR_line_MHz": 3.34}, "Ir": {"Vzz_1e21_V_per_m2": -15.4, "asymmetry": 0.0, "Vzz_axis": "along c", "isotope": "191Ir", "quadrupole_coupling_size_MHz": 304, "highest_NQR_line_MHz": 152}}}, "structure": {"cell": {"a": 4.674, "c": 7.355}, "sites": [["La", "1a", 0, 0, 0], ["La", "2d", "1/3", "2/3", 0.3413], ["Ir", "2d", "1/3", "2/3", 0.7849]], "relaxed_in": "r²SCAN", "starting_structure": "a calculated one from the Alexandria database"}, "ground_state": {"method": "r²SCAN", "program": "dft", "energy_above_hull_meV_per_atom": 33, "magnetic_order": "none"}, "notes_on_the_results": {"notes": ["By Löwdin's projections in the DFT code, Ir's d orbitals hold 8.14 electrons, and dxy + dx²−y² − (dxz + dyz)/2 − dz² is −0.02, with z along the axis of Vzz. These counts move charge from anions to cations, so they compare only between sites with like neighbours, and to about 0.03 electron. A positive imbalance makes Vzz more positive, but uneven p orbitals, which aren't counted, often outweigh it.", "The gradient at Ir is less sure than the known error says.", "At La1 and La2, a coarser mesh of k-points may change the gradient by up to a quarter, or by 0.04 × 10²¹ V/m² where it is small.", "The remaining notes are on the crystal's structure and ground state.", "The crystal's relaxation moved far from the starting structure.", "Another structure of this formula, one from the Materials Project in space group R-3, lies 23 meV per atom below the crystal."]}, "run_times": {"this_property": ["r²SCAN single point with electric field gradients (5 atoms, 3,300 k-points): 72 s on 4 vCPUs (Intel Xeon).", "r²SCAN single point with electric field gradients on a coarser k-mesh as a check (5 atoms, 1,728 k-points): 44 s on 4 vCPUs (Intel Xeon).", "r²SCAN single point (5 atoms, 800 k-points): 18 s on 4 vCPUs (Intel Xeon).", "Together these used 8.9 vCPU-minutes."]}}